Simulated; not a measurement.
{"material": "amorphous Sb₃₀Ge₇Se₅₆S₇", "nominal_atomic_percent": {"Ge": 7.0, "S": 7.0, "Sb": 30.0, "Se": 56.0}, "how_its_cells_were_made": "A learned potential (a NEP) cooled 6 melts of about 100 atoms (starting temperature 1200 K) at 0.7 K/ps, under 0.3 GPa, and another, PET-MAD, annealed them. VASP, in r²SCAN+rVV10 without spin, then relaxed each glass's atoms and volume at 0 K. The melts were cooled under a load, which was chosen to bring six trial glasses near their measured densities. So fast a quench leaves more disorder than a real glass has, and the composition may really crystallise or unmix.", "cell": "Number 2 of 6. One cell's values scatter about the glass's.", "atoms_in_the_cell": {"Ge": 7, "S": 7, "Sb": 30, "Se": 56}, "structure": {"method": "A learned potential's quench, last relaxed in r²SCAN+rVV10 by our DFT code.", "cubic_cell_side_angstrom": 14.365, "positions_angstrom": {"Ge": [[5.96, 7.66, 3.49], [14.25, 4.98, 0.1], [2.61, 1.04, 10.12], [4.28, 4.29, 9.8], [1.98, 2.29, 0.51], [9.61, 3.05, 11.68], [10.34, 8.78, 1.29]], "S": [[6.52, 8.57, 1.56], [12.93, 14.23, 9.4], [7.94, 3.68, 7.07], [10.0, 12.96, 11.96], [0.58, 9.88, 4.06], [13.09, 3.8, 1.58], [9.02, 1.61, 10.1]], "Sb": [[13.82, 1.45, 7.68], [8.34, 9.4, 8.01], [6.25, 2.07, 7.98], [12.72, 4.56, 10.94], [3.34, 7.45, 0.71], [3.2, 10.58, 4.7], [2.84, 11.01, 12.27], [14.3, 10.6, 0.91], [11.49, 13.7, 4.7], [7.92, 14.17, 11.41], [0.39, 7.43, 4.9], [10.98, 3.94, 0.35], [4.93, 12.1, 9.16], [6.95, 10.92, 2.32], [0.92, 12.55, 9.18], [7.65, 9.8, 11.54], [7.96, 1.45, 0.48], [11.91, 5.16, 6.89], [9.87, 12.13, 14.28], [8.14, 1.77, 4.28], [8.14, 12.87, 6.17], [6.74, 5.77, 7.44], [0.51, 14.05, 3.16], [9.55, 6.82, 4.33], [1.16, 5.71, 8.19], [5.31, 7.12, 11.79], [12.51, 10.26, 4.38], [13.26, 9.41, 11.77], [11.52, 12.41, 8.3], [4.39, 0.01, 2.2]], "Se": [[1.3, 3.68, 13.07], [0.36, 0.58, 0.68], [2.63, 10.49, 9.71], [4.16, 3.68, 7.51], [2.81, 1.49, 3.71], [9.54, 10.41, 2.78], [0.94, 2.64, 9.49], [3.74, 6.96, 3.32], [1.14, 6.25, 1.62], [6.4, 2.37, 2.39], [12.48, 8.14, 5.99], [9.55, 6.61, 1.64], [4.68, 5.58, 13.92], [1.9, 7.87, 6.97], [2.84, 12.98, 5.18], [11.77, 2.91, 8.28], [13.27, 11.65, 13.12], [11.54, 2.2, 12.76], [9.87, 9.54, 10.02], [9.1, 6.93, 7.55], [7.24, 11.96, 14.33], [5.69, 11.03, 5.61], [3.0, 6.19, 10.37], [2.3, 3.51, 2.53], [7.62, 13.03, 9.1], [6.53, 5.0, 10.17], [4.21, 2.39, 11.26], [13.5, 10.57, 9.36], [12.66, 8.59, 1.81], [7.87, 3.54, 13.28], [1.41, 13.84, 11.47], [10.15, 1.82, 1.81], [1.21, 8.68, 12.56], [13.28, 12.35, 6.29], [4.8, 9.44, 13.02], [10.71, 4.52, 4.61], [14.3, 4.58, 6.01], [10.18, 5.14, 10.7], [3.77, 10.71, 2.03], [6.0, 8.82, 9.64], [6.52, 8.81, 5.52], [8.48, 13.61, 3.57], [3.51, 14.32, 8.22], [4.1, 1.32, 14.35], [12.87, 12.41, 2.18], [7.13, 5.72, 4.22], [10.18, 9.64, 13.46], [4.99, 12.72, 11.6], [12.67, 6.14, 13.15], [13.4, 6.67, 9.39], [9.9, 10.77, 6.26], [2.48, 12.57, 1.3], [6.11, 0.78, 5.73], [12.93, 1.37, 4.21], [10.14, 0.22, 6.81], [7.73, 7.46, 12.65]]}}, "density": {"method": "The volume that VASP's r²SCAN+rVV10 gave after the learned potential's quench.", "known_error": "It was about 4% under the measured density in 32 chalcogenide glasses and films.", "g_per_cm3": 4.93}, "thermal_conductivity": {"method": "Calculated by the harmonic theory of Allen and Feldman, in r²SCAN+rVV10 without spin, by our plane-wave PAW DFT code. That relaxed the cell's atoms again at its volume, to 0.003 eV/Å, and found its force constants by perturbation theory, at 300 eV and Γ. They were interpolated to 4×4×4 wavevectors. The long-ranged forces of the Born charges are left out in this cell, where the filled and empty levels at that k-point, which may be a defect's, lie within 0.5 eV, and the levels there are smeared by 0.05 eV. A mode's diffusivity sums its couplings to the others by the heat flux, and we gave that sum's delta function a Gaussian's standard deviation of 0.36 meV, which is four spacings of the lower half of the modes. The modes have Bose–Einstein statistics, and the structure is frozen at every temperature. Anharmonicity, the long free paths of sound waves, any electrons' heat and a film's interfaces are left out.", "known_error": "It usually reads low, and it failed its check on changes. For about 35 chalcogenide glasses and films at room temperature, it gave a median of about 0.75 of the measured value, and 0.6 to 1.15 for eight in ten. Most bulk selenides read about 0.7, as did Ge₂Sb₂Te₅, the best-measured film, while one laboratory's films and two Te-rich glasses mostly read high. It followed the changes among bulk Ge–Ga–Se glasses, but among like tellurides it did worse than assuming none. Other temperatures are unchecked, and many such glasses soften or crystallise below 600 K.", "at_300_k_w_per_m_k": 0.17, "along_x_y_and_z_at_300_k_w_per_m_k": [0.189, 0.154, 0.168], "by_temperature_w_per_m_k": {"100 K": 0.154, "150 K": 0.163, "200 K": 0.167, "250 K": 0.169, "300 K": 0.17, "400 K": 0.171, "500 K": 0.172, "600 K": 0.172}}, "run_times": ["r²SCAN+rVV10 relaxation, perturbation theory and Allen–Feldman sums in our DFT code (100 atoms): 844 s on 16 vCPUs (AMD EPYC)."]}